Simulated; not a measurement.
{"formula": "SnS", "space_group": "Pnma", "property": "phonon spectrum", "method": {"name": "harmonic phonons by finite displacements in r²SCAN+rVV10", "program": "The DFT code for the forces and phonopy 4.13 for the interpolation, with our own scripts for the force constants and sums", "known_error": "In our tests of r²SCAN on insulators without moments, the highest optical frequency at Γ, without any longitudinal shift, was typically 1.3% from the measured one (91 crystals) and the entropy at 298 K 1.2% (62), with nine in ten within about 6 and 4%, but one soft polar mode was 30% too low."}, "notes": ["The force constants are from frozen waves at 10 distinct wavevectors, on a superlattice that is at least 11 Å across.", "The LO–TO splitting is from Born charges and ε∞ found by perturbation theory with r²SCAN.", "The sums over the modes are given whether or not the crystal survives to each temperature, and leave out anharmonicity and thermal expansion.", "An instability between the calculated wavevectors could be missed, as could a weak one to a uniform strain.", "The Debye temperature is that of a Debye spectrum with the same mean frequency, and can lie far from the usual one, which rests on the sound waves.", "The dispersion's lines are in the reciprocal axes of the conventional cell, and run from Γ up to the wave that doubles the primitive cell. A point with * is interpolated, which is least sure for the lowest branches, and can make a real mode imaginary. At ζ = 0 the longitudinal modes have their shift for that direction.", "Wavevectors q are in the reciprocal axes of the conventional cell.", "The values leave out spin–orbit coupling."], "caution": "Some of these results are doubtful; see the notes after them.", "structure": {"cell": {"a": 11.177, "b": 3.956, "c": 4.444}, "sites": [["Sn", "4c", 0.1186, 0.25, 0.1289], ["S", "4c", 0.3501, 0.25, 0.0154]], "relaxed_in": "r²SCAN+rVV10", "starting_structure": "a measured one from the Crystallography Open Database"}, "values": {"has_imaginary_modes": false, "highest_frequency_cm-1": 292, "optical_frequencies_at_gamma_cm-1": [42, 49, 59, 61, 71, 75, 92, 95, 98, 169, 183, 192, 197, 205, 205, 217, 230, 233, 234, 238, 292], "frequencies_at_zone_boundary_cm-1": {"q = (1/2, 0, 0)": [30, 30, 32, 32, 42, 42, 67, 67, 84, 84, 97, 97, 175, 175, 201, 201, 212, 212, 232, 232, 234, 234, 290, 290], "q = (0, 0, 1/2)": [44, 44, 57, 57, 64, 64, 65, 65, 94, 94, 109, 109, 199, 199, 215, 215, 218, 218, 219, 219, 258, 258, 283, 283], "q = (1/2, 0, 1/2)": [51, 51, 54, 54, 57, 57, 65, 65, 99, 99, 108, 108, 205, 205, 215, 215, 215, 215, 219, 219, 257, 257, 283, 283], "q = (0, 1/2, 0)": [56, 56, 62, 62, 78, 78, 86, 86, 110, 110, 123, 123, 200, 200, 212, 212, 227, 227, 227, 227, 263, 263, 263, 263], "q = (1/2, 1/2, 0)": [59, 59, 59, 59, 81, 81, 81, 81, 118, 118, 118, 118, 208, 208, 208, 208, 227, 227, 227, 227, 264, 264, 264, 264], "q = (0, 1/2, 1/2)": [61, 61, 64, 64, 75, 75, 81, 81, 98, 98, 108, 108, 170, 170, 182, 182, 201, 201, 223, 223, 228, 228, 246, 246], "q = (1/2, 1/2, 1/2)": [63, 63, 63, 63, 77, 77, 77, 77, 104, 104, 104, 104, 175, 175, 175, 175, 224, 224, 224, 224, 232, 232, 232, 232]}, "dispersion_cm-1": {"(ζ, 0, 0)": {"ζ = 0": [0, 0, 0, 42, 49, 59, 61, 71, 76, 92, 95, 98, 169, 183, 197, 205, 205, 217, 228, 230, 233, 238, 287, 292], "ζ = 1/8*": [8, 9, 12, 41, 48, 58, 62, 70, 76, 91, 95, 98, 169, 183, 197, 205, 205, 216, 228, 230, 233, 238, 287, 292], "ζ = 1/4*": [16, 17, 23, 39, 44, 54, 64, 70, 78, 90, 95, 98, 171, 181, 198, 204, 207, 215, 230, 230, 233, 237, 288, 292], "ζ = 3/8*": [23, 25, 32, 36, 38, 49, 66, 69, 81, 87, 96, 97, 173, 178, 199, 202, 209, 214, 231, 232, 233, 236, 289, 291], "ζ = 1/2": [30, 30, 32, 32, 42, 42, 67, 67, 84, 84, 97, 97, 175, 175, 201, 201, 212, 212, 232, 232, 234, 234, 290, 290]}, "(0, ζ, 0)": {"ζ = 0": [0, 0, 0, 42, 49, 59, 61, 71, 75, 92, 95, 98, 183, 192, 197, 205, 205, 217, 230, 233, 234, 238, 264, 292], "ζ = 1/8*": [17, 26, 36, 45, 47, 54, 74, 80, 83, 91, 91, 95, 193, 196, 198, 204, 207, 222, 229, 230, 234, 239, 264, 287], "ζ = 1/4*": [38, 43, 46, 53, 61, 71, 74, 89, 94, 96, 96, 107, 196, 203, 203, 210, 212, 223, 229, 233, 240, 240, 265, 279], "ζ = 3/8*": [49, 54, 57, 60, 67, 79, 86, 89, 100, 109, 110, 123, 198, 202, 210, 212, 218, 223, 230, 236, 249, 253, 266, 272], "ζ = 1/2": [56, 56, 62, 62, 78, 78, 86, 86, 110, 110, 123, 123, 200, 200, 212, 212, 227, 227, 227, 227, 263, 263, 263, 263]}, "(0, 0, ζ)": {"ζ = 0": [0, 0, 0, 42, 49, 59, 61, 71, 75, 92, 95, 105, 169, 183, 192, 205, 205, 211, 217, 233, 234, 238, 283, 292], "ζ = 1/8*": [16, 23, 26, 45, 47, 49, 62, 69, 86, 92, 96, 101, 172, 191, 194, 205, 206, 209, 219, 229, 240, 243, 282, 290], "ζ = 1/4*": [30, 37, 40, 45, 48, 60, 63, 66, 90, 95, 100, 101, 184, 197, 202, 205, 210, 210, 224, 225, 250, 251, 282, 286], "ζ = 3/8*": [38, 44, 49, 55, 59, 61, 67, 67, 92, 94, 105, 108, 199, 199, 201, 214, 214, 215, 222, 225, 255, 257, 282, 283], "ζ = 1/2": [44, 44, 57, 57, 64, 64, 65, 65, 94, 94, 109, 109, 199, 199, 215, 215, 218, 218, 219, 219, 258, 258, 283, 283]}}, "density_of_states": {"bin_width_cm-1": 20, "percent_of_modes": [0, 3, 13, 12, 14, 8, 0, 0, 1, 9, 14, 11, 8, 4, 2]}, "mean_frequency_cm-1": 149, "mean_frequency_by_element_cm-1": {"Sn": 94, "S": 205}, "debye_temperature_of_the_mean_frequency_K": 287, "widest_gap_cm-1": 44, "branch_groups": [{"branches": 12, "range_cm-1": [0, 125], "kinetic_energy_percent": {"Sn": 86, "S": 14}}, {"branches": 12, "range_cm-1": [169, 292], "kinetic_energy_percent": {"S": 86, "Sn": 14}}], "zero_point_energy_meV_per_atom": 27.8, "vibrational_free_energy_meV_per_atom": {"50 K": 27, "100 K": 21, "200 K": -2, "298 K": -37, "600 K": -185, "1000 K": -442}, "vibrational_entropy_J_per_K_mol_atoms": {"50 K": 6.1, "100 K": 15.2, "200 K": 29.0, "298 K": 38.1, "600 K": 55.1, "1000 K": 67.7}, "isochoric_heat_capacity_J_per_K_mol_atoms": {"50 K": 9.5, "100 K": 16.9, "200 K": 22.2, "298 K": 23.6, "600 K": 24.6, "1000 K": 24.8}, "isochoric_specific_heat_at_298_K_J_per_g_K": 0.314, "mean_on_site_force_constant_N_per_m": {"Sn": 84, "S": 85}, "rms_displacement_along_one_axis_at_298_K_Å": {"Sn": 0.122, "S": 0.116}, "rms_displacement_along_one_axis_at_0_K_Å": {"Sn": 0.044, "S": 0.056}, "rms_displacement_by_axis_at_298_K_Å": {"Sn": {"a": 0.122, "b": 0.11, "c": 0.132}, "S": {"a": 0.117, "b": 0.106, "c": 0.124}}}, "measured": ["The measured heat capacity is 24.65 J/(K·mol of atoms), at 298.15 K, from a thermochemical table (quoted by the CRC Handbook of Chemistry and Physics, 2000).", "The measured standard entropy is 38.5 J/(K·mol of atoms), at 298.15 K, from a thermochemical table (quoted by the CRC Handbook of Chemistry and Physics, 2000).", "A measured heat capacity is at constant pressure, and so tends to lie above one at constant volume. It also includes any share of the spins and of the conduction electrons.", "A measured entropy includes any share of the spins and of the conduction electrons, and what expansion adds, which a value at a fixed volume leaves out.", "Measured: Debye temperature 270 K (orthorhombic, 80 K).", "Measured: Debye temperature 190 K (effective lattice temperature seen by Sn, high-temperature region, 119Sn Mössbauer recoil-free fraction).", "Measured: heat capacity 49.26 J/(mol K) (298 K).", "Measured: heat capacity 49.25 J/(mol K) (298 K).", "Measured: heat capacity 49.25 J/(mol K), or 24.62 J/(K·mol of atoms) (298 K).", "Measured: standard entropy 77 J/(mol K) (298.15 K, evaluated compilation).", "Measured: standard entropy 77 J/(mol K), or 38.5 J/(K·mol of atoms) (298.15 K, evaluated compilation).", "Measured: standard entropy 77 J/(mol K) (orthorhombic, 298 K)."], "ground_state": {"method": "r²SCAN+rVV10", "program": "dft", "energy_above_hull_meV_per_atom": 0, "magnetic_order": "none"}, "notes_on_the_results": {"notes": ["The optical frequencies at Γ are without the shift of the longitudinal modes, which takes none above the highest.", "The zone's boundary is listed only where a wave doubles the cell. The softest mode there has 82% of its kinetic energy on Sn and 18% on S, and moves the atoms mostly along c. Sn moves furthest.", "The displacements are rough, since they rest on long waves that slide layers, chains or molecules past one another.", "The remaining notes are on the crystal's structure and ground state.", "At its size, the gap in r²SCAN+rVV10 is typically 20 to 40% too narrow, by our tests, and can be under half the real one."]}, "run_times": {"this_property": ["r²SCAN+rVV10 single point, 9 runs (8 atoms, 128 k-points): 32 s to 2.7 min each on 4 vCPUs, summing to 16 min.", "r²SCAN+rVV10 single point, 38 runs: from 39 s (16 atoms, 64 k-points) to 3.0 min (32 atoms, 32 k-points) on 16 vCPUs, summing to 64 min.", "r²SCAN DFPT permittivity and Born charges with their ground state (8 atoms, 120 k-points, 1,024-point k-mesh for the field's response in a reduced basis): 3.4 min on 16 vCPUs (AMD EPYC).", "phonopy, phonon spectrum and thermal properties from given force constants (8 atoms): 2 s on 4 vCPUs (Intel Xeon).", "phonopy, phonon density of states from given force constants (8 atoms): 1 s on 4 vCPUs (Intel Xeon).", "phonopy, phonon dispersion from given force constants (8 atoms): 2 s on 4 vCPUs (Intel Xeon).", "Together these used 19 vCPU-hours."]}}